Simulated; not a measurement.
{"formula": "HfNi3P2", "space_group": "C2/m", "property": "plasma frequency and Fermi velocity", "method": {"name": "r²SCAN", "program": "The DFT code and BoltzTraP2 26.3.1", "known_error": "In our tests on 28 metals, its plasma frequencies missed the measured ones by 13% in the median and were mostly too high, most of all in the magnets Fe and FeSn, at 1.7 and 2.6 times the measured."}, "notes": ["BoltzTraP2 interpolated the bands from 1926 irreducible k-points. The sums over the Fermi surface are at 300 K, without spin–orbit coupling. The plasma frequency is Drude's, unscreened. All electrons are taken to have one mean free path λ, which isn't calculated. Correlations that make electrons heavier are left out."], "structure": {"cell": {"a": 14.555, "b": 3.579, "c": 8.899, "beta": 105.97}, "sites": [["Hf", "2a", 0, 0, 0], ["Hf", "4i", 0.1527, 0, 0.6985], ["Ni", "2d", 0, 0.5, 0.5], ["Ni", "4i", 0.0399, 0, 0.3342], ["Ni", "4i", 0.2178, 0, 0.3922], ["Ni", "4i", 0.3218, 0, 0.0333], ["Ni", "4i", 0.3736, 0, 0.7922], ["P", "4i", 0.1978, 0, 0.1343], ["P", "4i", 0.3605, 0, 0.5402], ["P", "4i", 0.4633, 0, 0.2079]], "relaxed_in": "r²SCAN", "starting_structure": "a calculated one from the Alexandria database"}, "values": {"plasma_frequency_eV": 2.5, "rms_fermi_velocity_1e5_m_per_s": 2.55, "resistivity_times_mean_free_path_1e-16_ohm_m2": 21.6, "lowest_plasma_frequency_eV": 2.07, "highest_plasma_frequency_eV": 2.7, "resistivity_times_mean_free_path_along_best_axis_1e-16_ohm_m2": 18.7, "resistivity_times_mean_free_path_along_worst_axis_1e-16_ohm_m2": 28.9}, "ground_state": {"method": "r²SCAN", "program": "dft", "energy_above_hull_meV_per_atom": 27, "magnetic_order": "none"}, "notes_on_the_results": {"notes": ["The plasma frequency is 2.70 eV along b, 2.69 at 12° from [101] and 2.07 at 16° from [10−1], with a root mean square of 2.50. On their own k-mesh, these sums have 0.46 states per eV and atom at the Fermi level.", "The resistivity times λ is 18.7 × 10⁻¹⁶ Ω m² along b, 19.6 at 13° from [101] and 28.9 at 15° from [10−1], with a harmonic mean of 21.6."]}, "run_times": {"this_property": ["r²SCAN single point with band energies, 9 runs (18 atoms, 240 k-points): from 21 s (bands at 111 k-points) to 67 s (bands at 706 k-points) on 16 vCPUs (AMD EPYC), summing to 6.5 min.", "BoltzTraP2, band interpolation and Boltzmann transport, 4 runs (18 atoms, 7 bands): from 3 s (111 irreducible k-points) to 16 s (1,926 irreducible k-points) on 4 vCPUs (Intel Xeon), summing to 26 s.", "Together these used 1.8 vCPU-hours."]}}